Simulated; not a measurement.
{"material": "amorphous Nb₀.₆Ta₀.₄O₂.₅ on Si", "family": "amorphous insulators on silicon, germanium and other cubic channels", "design": {"channel": "Si", "host": "Nb", "guest": "Ta", "share": 0.4, "nitrogen": 0}, "what": "one cell of amorphous Nb₀.₆Ta₀.₄O₂.₅", "formula": "Nb17Ta11O70", "method": "Quenched from the melt with the learned potential PET-MAD, which also gave the vibrations, and relaxed with its cell in r²SCAN (our DFT code). The gap with vibrations is from one snapshot, so its difference from the gap at rest is noisy. A gap is at Γ. It passes over one filled level for every 20 anions, and up to as many empty ones that are spread over fewer than ten atoms. Our DFT code is version 0.2.0, and VASP is version 6.6.1, in our patched build r10. PET-MAD gives forces in two ways, as the gradient of its energy and by a quicker direct prediction, which needn't agree with it. This cell was quenched with the gradient, and the glasses in the method's own check against measurements with the direct forces. The optical permittivity is from r²SCAN in VASP.", "check_against_measurements": {"summary": "This method failed its check, against internal photoemission from one group on 12 channels and photoemission from seven groups on silicon. Between channels, a change in the insulator's conduction edge over the channel's valence edge was 0.68 eV off (root mean square), where 0.5 was allowed and predicting no change gives 0.70. A change of insulator was 0.69 eV off for electrons, against 0.64, and 0.87 for holes, against 0.92. Without silica, both were about twice as far off as predicting no change. Against internal photoemission, the conduction edges of insulators other than silica lay 0.5 eV too low on silicon, on average, and 0.5 eV too high on germanium. Barriers for holes were 0.7 eV too high on average, and Al₂O₃'s and HfO₂'s on silicon 0.9 to 2.3 eV too high. Nine of the alloy channels weren't compared, SiGe among them. The channel's gap, which the barrier for electrons subtracts, is unchecked, as are the density, the permittivity and the bonds.", "properties": {}}, "caveats": ["By our own rule, a cell is partly crystallised if its cations' strongest Bragg peak is over half a perfect crystal's. Glassy ones have 0.15 to 0.4 of it, and some lie between.", "The hybrid's gaps of these glasses can miss those of real films by about 2 eV either way. Silica's is 9.9 eV against a measured 8.9 (Afanas'ev and Stesmans, 2000)."], "quench_ps": 13.8, "partly_crystallised": false, "density_g_cm3": 5.208, "optical_permittivity_zz": 4.209, "gap_ev": {"r2scan": 3.603, "hse06": 4.638, "dielectric_dependent_pbe0": 5.288, "dielectric_dependent_pbe0_with_vibrations": 4.614}, "cations": {"Nb": {"anions_around": 5.471, "median_bond_angstrom": 1.937}, "Ta": {"anions_around": 5.818, "median_bond_angstrom": 1.96}}, "largest_force_left_ev_angstrom": 0.033, "structure_from_learned_potential": {"lattice_angstrom": [[11.594, 0.0, 0.0], [0.0, 11.594, 0.0], [0.0, 0.0, 11.594]], "sites_fractional": [["Nb", 0.6151, 0.3651, 0.4592], ["O", 0.5798, 0.2823, 0.3287], ["O", 0.0391, 0.188, 0.0995], ["O", 0.4181, 0.6319, 0.069], ["Nb", 0.3861, 0.9942, 0.2695], ["Ta", 0.0622, 0.3509, 0.0031], ["O", 0.1069, 0.1592, 0.4891], ["Ta", 0.8563, 0.1766, 0.0875], ["O", 0.2666, 0.0206, 0.4075], ["O", 0.4466, 0.3654, 0.7332], ["O", 0.2844, 0.5754, 0.3646], ["Ta", 0.2073, 0.1505, 0.7899], ["O", 0.4265, 0.8841, 0.1463], ["O", 0.3205, 0.4286, 0.9658], ["O", 0.7584, 0.9649, 0.7891], ["Ta", 0.2018, 0.4344, 0.2857], ["Ta", 0.2591, 0.1947, 0.405], ["O", 0.6835, 0.163, 0.0286], ["Nb", 0.3605, 0.7781, 0.0491], ["O", 0.2914, 0.5233, 0.6151], ["O", 0.5033, 0.6221, 0.7235], ["O", 0.8591, 0.0907, 0.9469], ["O", 0.1695, 0.2702, 0.2868], ["O", 0.2463, 0.3704, 0.4481], ["O", 0.6028, 0.7387, 0.2641], ["Nb", 0.8991, 0.9199, 0.3084], ["O", 0.906, 0.0413, 0.1816], ["O", 0.7378, 0.9773, 0.3151], ["Ta", 0.3412, 0.3596, 0.6013], ["Nb", 0.3243, 0.6308, 0.5029], ["Nb", 0.7101, 0.099, 0.8697], ["O", 0.8177, 0.7788, 0.34], ["O", 0.8743, 0.8126, 0.9509], ["O", 0.1093, 0.9279, 0.5615], ["Nb", 0.116, 0.8, 0.6808], ["Nb", 0.4033, 0.9823, 0.8172], ["O", 0.6608, 0.8201, 0.5256], ["Nb", 0.6731, 0.5895, 0.2617], ["O", 0.0396, 0.7737, 0.3703], ["O", 0.6413, 0.2626, 0.5794], ["Nb", 0.5521, 0.4775, 0.779], ["O", 0.201, 0.7725, 0.0573], ["O", 0.5417, 0.0533, 0.8581], ["O", 0.067, 0.9462, 0.0122], ["O", 0.6943, 0.4438, 0.7184], ["O", 0.0769, 0.0828, 0.7277], ["Ta", 0.0368, 0.7775, 0.0078], ["O", 0.4968, 0.3007, 0.0914], ["O", 0.0708, 0.5453, 0.3051], ["O", 0.0806, 0.6317, 0.6597], ["O", 0.3708, 0.2176, 0.5249], ["O", 0.6495, 0.5266, 0.4031], ["Ta", 0.6455, 0.8571, 0.3691], ["O", 0.0505, 0.4757, 0.8972], ["Ta", 0.1691, 0.8735, 0.4049], ["Nb", 0.9885, 0.5511, 0.7651], ["O", 0.9598, 0.8201, 0.1745], ["O", 0.0158, 0.6372, 0.0947], ["O", 0.6812, 0.7595, 0.7502], ["O", 0.5025, 0.9326, 0.3744], ["O", 0.9175, 0.99, 0.4599], ["O", 0.2223, 0.7574, 0.5327], ["O", 0.9547, 0.8556, 0.7032], ["O", 0.1453, 0.2469, 0.9109], ["O", 0.2873, 0.0572, 0.9082], ["Ta", 0.5571, 0.7606, 0.6448], ["O", 0.2293, 0.8569, 0.7614], ["Nb", 0.4303, 0.457, 0.0618], ["Nb", 0.0911, 0.0379, 0.1396], ["O", 0.5966, 0.5022, 0.1645], ["Nb", 0.7953, 0.3203, 0.6392], ["O", 0.9011, 0.3243, 0.0208], ["Nb", 0.5942, 0.2088, 0.1754], ["O", 0.762, 0.2332, 0.2075], ["O", 0.8622, 0.6415, 0.7852], ["O", 0.0662, 0.7241, 0.8591], ["Ta", 0.8293, 0.8151, 0.7983], ["O", 0.4706, 0.6971, 0.5103], ["O", 0.7328, 0.2218, 0.7805], ["O", 0.925, 0.4199, 0.6946], ["O", 0.8345, 0.5738, 0.2331], ["O", 0.1254, 0.4168, 0.1311], ["O", 0.468, 0.8808, 0.6879], ["O", 0.2901, 0.8351, 0.3112], ["O", 0.2296, 0.2871, 0.6988], ["O", 0.0744, 0.976, 0.2986], ["O", 0.4077, 0.8375, 0.9088], ["Nb", 0.9704, 0.6615, 0.2509], ["O", 0.5546, 0.4788, 0.9351], ["O", 0.374, 0.1609, 0.2952], ["Nb", 0.005, 0.0757, 0.5707], ["O", 0.2466, 0.0305, 0.1625], ["O", 0.5317, 0.0669, 0.1928], ["O", 0.4784, 0.4296, 0.5163], ["O", 0.3403, 0.4381, 0.2056], ["O", 0.3323, 0.0761, 0.703], ["O", 0.891, 0.1858, 0.6109], ["O", 0.7885, 0.3849, 0.4951]]}, "structure_after_r2scan": {"lattice_angstrom": [[11.172, -0.157, 0.031], [-0.157, 11.14, 0.206], [0.031, 0.206, 12.022]], "sites_fractional": [["Nb", 0.6053, 0.3529, 0.468], ["O", 0.5818, 0.2765, 0.339], ["O", 0.0448, 0.2154, 0.1002], ["O", 0.4107, 0.6252, 0.0774], ["Nb", 0.399, 0.9933, 0.2611], ["Ta", 0.091, 0.3648, 0.0016], ["O", 0.1083, 0.1308, 0.5036], ["Ta", 0.8598, 0.206, 0.0885], ["O", 0.2815, 0.0009, 0.4106], ["O", 0.4246, 0.368, 0.7264], ["O", 0.3072, 0.5613, 0.3572], ["Ta", 0.2024, 0.1374, 0.7975], ["O", 0.438, 0.8977, 0.1308], ["O", 0.2718, 0.4183, 0.9872], ["O", 0.7567, 0.9596, 0.8249], ["Ta", 0.1949, 0.4237, 0.2874], ["Ta", 0.2585, 0.1772, 0.4117], ["O", 0.6827, 0.1953, 0.0309], ["Nb", 0.3636, 0.7816, 0.0463], ["O", 0.2767, 0.5213, 0.5957], ["O", 0.4936, 0.628, 0.6939], ["O", 0.8586, 0.0919, 0.9732], ["O", 0.1599, 0.2444, 0.2889], ["O", 0.2279, 0.3561, 0.4462], ["O", 0.5946, 0.7149, 0.2558], ["Nb", 0.8949, 0.9267, 0.3043], ["O", 0.9053, 0.0706, 0.2014], ["O", 0.7277, 0.9625, 0.3109], ["Ta", 0.3156, 0.3531, 0.6002], ["Nb", 0.3692, 0.6086, 0.4861], ["Nb", 0.7091, 0.1027, 0.8931], ["O", 0.8117, 0.7609, 0.3426], ["O", 0.8599, 0.8002, 0.9698], ["O", 0.1102, 0.8987, 0.5547], ["Nb", 0.1163, 0.8306, 0.7048], ["Nb", 0.4104, 0.9754, 0.8139], ["O", 0.6862, 0.8486, 0.5273], ["Nb", 0.6619, 0.5645, 0.2444], ["O", 0.0363, 0.7718, 0.3639], ["O", 0.6281, 0.2469, 0.5908], ["Nb", 0.5368, 0.4828, 0.7682], ["O", 0.2, 0.7833, 0.0225], ["O", 0.5401, 0.0538, 0.8815], ["O", 0.0644, 0.9723, 0.0518], ["O", 0.6819, 0.4394, 0.7162], ["O", 0.0905, 0.0387, 0.7289], ["Ta", 0.0243, 0.8105, 0.0254], ["O", 0.4693, 0.2855, 0.0726], ["O", 0.0666, 0.5403, 0.3148], ["O", 0.0914, 0.6608, 0.682], ["O", 0.3722, 0.2161, 0.5241], ["O", 0.6482, 0.5118, 0.3865], ["Ta", 0.6463, 0.8247, 0.3746], ["O", 0.0695, 0.4919, 0.888], ["Ta", 0.1854, 0.8519, 0.4002], ["Nb", 0.9938, 0.5429, 0.7593], ["O", 0.941, 0.8294, 0.1772], ["O", 0.0292, 0.6548, 0.1087], ["O", 0.7009, 0.7512, 0.7415], ["O", 0.5023, 0.914, 0.3606], ["O", 0.9077, 0.9819, 0.4566], ["O", 0.2749, 0.7476, 0.4953], ["O", 0.9295, 0.8855, 0.6822], ["O", 0.1392, 0.2382, 0.9061], ["O", 0.2754, 0.0263, 0.9024], ["Ta", 0.5808, 0.775, 0.6367], ["O", 0.2663, 0.8594, 0.7442], ["Nb", 0.4129, 0.4465, 0.0569], ["Nb", 0.1061, 0.0746, 0.1695], ["O", 0.5813, 0.4544, 0.1605], ["Nb", 0.7888, 0.3053, 0.6434], ["O", 0.9139, 0.3472, 0.0042], ["Nb", 0.5912, 0.2392, 0.1745], ["O", 0.7625, 0.2743, 0.1993], ["O", 0.8755, 0.6346, 0.8044], ["O", 0.0361, 0.8169, 0.8549], ["Ta", 0.8448, 0.8179, 0.8109], ["O", 0.5219, 0.7046, 0.4876], ["O", 0.7387, 0.2211, 0.7909], ["O", 0.9246, 0.4125, 0.6887], ["O", 0.8279, 0.5641, 0.2154], ["O", 0.1146, 0.4254, 0.1436], ["O", 0.4958, 0.8994, 0.6872], ["O", 0.2773, 0.8374, 0.273], ["O", 0.1977, 0.2802, 0.6909], ["O", 0.0784, 0.9857, 0.3067], ["O", 0.4265, 0.8235, 0.9087], ["Nb", 0.9653, 0.6582, 0.2531], ["O", 0.5198, 0.485, 0.9207], ["O", 0.3818, 0.1622, 0.3049], ["Nb", 0.9889, 0.0428, 0.5766], ["O", 0.2647, 0.0581, 0.1575], ["O", 0.5486, 0.0829, 0.1985], ["O", 0.4688, 0.4432, 0.5133], ["O", 0.3345, 0.421, 0.2035], ["O", 0.352, 0.1045, 0.7223], ["O", 0.8849, 0.1681, 0.6177], ["O", 0.7791, 0.3798, 0.5022]]}, "run_times": ["r²SCAN and HSE06 on the channel's crystal in our DFT code (8 atoms): 26 s on 16 vCPUs (Intel Xeon).", "melt and quench of the insulator on the channel with PET-MAD, 10 runs (209 atoms): 807 to 1,215 s each on 16 vCPUs (AMD EPYC).", "r²SCAN relaxation of the stack in our DFT code, 10 runs (209 atoms): 118 to 696 s each on 16 vCPUs (AMD EPYC, Intel Xeon).", "melt, quench and vibrations of the glass with PET-MAD, on its energy's gradient, 6 runs (98 atoms): 3,064 to 4,422 s each on 4 vCPUs (AMD EPYC).", "r²SCAN relaxation of the glass in our DFT code, 6 runs (98 atoms): 240 to 503 s each on 16 vCPUs (AMD EPYC, Intel Xeon).", "levels of the glass in our DFT code, once with HSE06 and twice with dielectric-dependent PBE0, 6 runs (98 atoms): 241 to 470 s each on 16 vCPUs (AMD EPYC, Intel Xeon)."]}